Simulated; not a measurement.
{"formula": "CrNi9Zn2", "space_group": "P4/mmm", "property": "magnetic ground state among collinear orders", "method": {"name": "r²SCAN", "program": "dft", "known_error": "On metals of V to Ni other than oxides and halides in our tests, it told rightly whether a magnet has a net moment or is an antiferromagnet in 82 of 96, made strong magnets' net moments 14% too large on average, and gave moments to 13 of 22 that have no magnetic order. Its competing phases and elements may have used any of our builds. Put on one zero, their energies agreed within 0.13 meV per atom in nine of ten, but about one magnetic run in fifty ended in another state."}, "notes": ["The moments are spins alone, and a site's is that within a sphere whose radius is about 0.4 of its atom's shortest bond.", "A label such as Ni1 counts that element's sites, in the structure's order.", "Moments that are too large can reverse the polarisation's sign, as they do in iron.", "r²SCAN puts the magnetic metals Cr, Fe and Co too low in energy beside many of their compounds, so one that has been made can seem unstable, most of all where that element is among its competing phases.", "In our tests r²SCAN made most magnetic metals' net moments too large, a few by over half. A weak moment can be several times too large, and even a large one may not be real."], "caution": "Some of these results are doubtful; see the notes after them.", "values": {"magnetic_order": "ferrimagnetic", "kind_of_order_is_decided_in_this_method": true, "net_moment_μB_per_formula_unit": 0.97, "magnetisation_T": 0.086, "site_moments_μB": {"Cr": -2.34, "Ni1": 0.21, "Ni2": 0.56, "Ni3": 0.5, "Ni4": 0.38}, "spin_polarisation_at_fermi_level_percent": -67, "list_of_orders": [{"order": "parallel spins on Cr with Ni2, Ni3 and Ni4 opposed", "energy_meV_per_magnetic_atom": -15.7}, {"order": "spins opposed in all of the Cr–Cr pairs at 3.53 Å, none at 4.99 Å and none at 10.56 Å", "energy_meV_per_magnetic_atom": -1.9}, {"order": "spins opposed in all of the Cr–Cr pairs at 3.53 Å, none at 4.99 Å and all at 10.56 Å", "energy_meV_per_magnetic_atom": -0.4}, {"order": "spins opposed in half of the Cr–Cr pairs at 3.53 Å, half at 4.99 Å and all at 10.56 Å", "energy_meV_per_magnetic_atom": 0.0}, {"order": "parallel spins", "energy_meV_per_magnetic_atom": 0}]}, "structure": {"cell": {"a": 3.523, "c": 10.604}, "sites": [["Cr", "1a", 0, 0, 0], ["Ni", "1c", 0.5, 0.5, 0], ["Ni", "2e", 0, 0.5, 0.5], ["Ni", "2h", 0.5, 0.5, 0.3327], ["Ni", "4i", 0, 0.5, 0.1648], ["Zn", "2g", 0, 0, 0.3341]], "relaxed_in": "r²SCAN", "starting_structure": "a calculated one from the Alexandria database"}, "ground_state": {"method": "r²SCAN", "program": "dft", "energy_above_hull_meV_per_atom": 6}, "notes_on_the_results": {"notes": ["By their coarse meshes of k-points, the list's energies can be several meV off.", "The polarisation is averaged over about 0.1 eV, and is negative since it favours the minority spin.", "Spins are parallel out to 3.55 Å, and opposed in all of the Cr–Ni3 pairs at 4.32 Å and in none of the Ni2–Ni3 pairs at 4.32 Å. That leaves out the Ni atoms with smaller moments.", "This is the lowest state found from 13 collinear starts. The list's distances and energies, per magnetic atom, are from rougher runs with fewer k-points, on the structure relaxed from parallel spins. With the two compared states relaxed and with the full k-points, the best other state whose large spins aren't parallel lies 13.1 meV per magnetic atom higher. The list leaves out further states, from +4.5 up. The atoms that count as magnetic here are all of the Cr and 4/9 of the Ni."]}}